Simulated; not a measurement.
{"formula": "Y2CuAgGa2", "space_group": "P3m1", "property": "orbital make-up of the electronic states", "method": {"name": "r²SCAN, with Löwdin's projections of the states", "program": "our DFT code", "known_error": "In our tests on 61 crystals, our DFT code and VASP agreed within 0.05 eV on a centre and 1 point on a share nine times in ten, but another choice of orbitals often changes a share by 10 to 60% of itself, and typically moves a centre by 0.1 eV, or by 0.3 for an early metal's d and 0.7 for a metal's p."}, "notes": ["Our DFT code projects the states on free atoms' orbitals, made orthogonal by Löwdin's method, and our own script averages over energy, so counts and shares are approximate.", "A shell's centre is the mean energy of the middle 80% of its filled states, over all its element's atoms, and its marks are the means around their 10% and 90% points. Its count includes its share of the bonds, so a formally empty shell has one too.", "Energies are from the Fermi level, and states are counted down to −12 eV, or −17 for Y 4d, Ga 4s and Ga 4p. A shell may have gaps between its marks, so its centre is a mean and needn't be a level. Weight in a distant band can pull a mark far out, and the centre too.", "Densities of states are of both spins, and are converged to about 5%, except beside narrow peaks and in dips. Those at the Fermi level are averaged over about 0.1 eV, so beside a steep edge they take in its tail.", "The rest of the states lies in shells that aren't named, such as most elements' outer s, or in no orbital, as between the atoms. Most metals' empty p shells aren't projected on, so their neighbours' counts and shares take in part of that weight.", "The d shell of Y is wide enough to take in part of the neighbours' states, so its weight in the filled states and at the Fermi level can be too high."], "structure": {"cell": {"a": 4.445, "c": 7.063}, "sites": [["Y", "1a", 0, 0, 0], ["Y", "1a", 0, 0, 0.4864], ["Cu", "1b", "1/3", "2/3", 0.2374], ["Ag", "1b", "1/3", "2/3", 0.7527], ["Ga", "1c", "2/3", "1/3", 0.2614], ["Ga", "1c", "2/3", "1/3", 0.7186]], "relaxed_in": "r²SCAN", "starting_structure": "a calculated one from the Open Quantum Materials Database"}, "values": {"filled_shells": {"Y 4d": {"electrons_per_atom": 2.1, "centre_eV": -2.32, "lower_mark_eV": -6.3, "upper_mark_eV": -0.3}, "Cu 3d": {"electrons_per_atom": 9.7, "centre_eV": -3.16, "lower_mark_eV": -3.6, "upper_mark_eV": -2.6}, "Ag 4d": {"electrons_per_atom": 9.7, "centre_eV": -5.44, "lower_mark_eV": -6.1, "upper_mark_eV": -4.7}, "Ga 4s": {"electrons_per_atom": 1.2, "centre_eV": -6.51, "lower_mark_eV": -8.0, "upper_mark_eV": -2.6}, "Ga 4p": {"electrons_per_atom": 2.6, "centre_eV": -2.12, "lower_mark_eV": -5.2, "upper_mark_eV": -0.5}}, "states_at_the_fermi_level_per_eV_per_atom": 0.38, "mean_states_per_eV_per_atom_in_ranges_from_the_fermi_level": {"−1.5 to 0 eV": 0.59, "−0.3 to 0 eV": 0.36, "0 to 0.3 eV": 0.46, "0 to 1.5 eV": 0.48}, "shares_at_the_fermi_level_percent": {"Y 4d": 57, "Ga 4p": 22, "Cu 3d": 3, "Ag 4d": 2, "Ga 4s": 1, "the rest": 15}, "states_at_the_fermi_level_per_eV_per_atom_of_its_element": {"Y 4d": 0.65, "Cu 3d": 0.061, "Ag 4d": 0.049, "Ga 4s": 0.015, "Ga 4p": 0.25}}, "ground_state": {"method": "r²SCAN", "program": "our DFT code", "energy_above_hull_meV_per_atom": 29, "magnetic_order": "none"}, "notes_on_the_results": {"notes": ["Within 1.5 eV of the Fermi level the density of states, per eV and atom and averaged over about 0.1 eV, is highest (0.82) at +0.40 eV. It stays above half of that from +0.08 to +0.58 eV. Within 1.5 eV of the Fermi level it is lowest (0.35) at +1.05 eV."]}, "run_times": {"this_property": ["Our DFT code, r²SCAN single point with density of states (6 atoms, 405 k-points, 2,890-point k-mesh for the density of states): 25 s on 16 vCPUs (AMD EPYC)."]}}